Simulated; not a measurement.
{"formula": "Na2Zn3(SeO3)4", "space_group": "C2/c", "property": "relaxed structure and ground state", "method": {"name": "r²SCAN+D3", "program": "dft", "in_general": "The crystal is relaxed with density functional theory in a plane-wave PAW code, using r²SCAN+D3, with spin. That is r²SCAN, a meta-GGA functional, with the D3(BJ) correction for dispersion forces. DFT starts from a learned potential's guess (PET-MAD or PET-OMat) where that lies near the starting structure, and from the starting structure too where the guess goes far. A few collinear magnetic orders are tried wherever a moment survives, and the relaxation keeps the starting symmetry unless such an order lowers it. All this is at 0 K, for perfectly ordered crystals, without zero-point energy, spin–orbit coupling or a Hubbard U. D3 adds an attraction between pairs of atoms, whose strength goes by their elements and their numbers of neighbours. It is used with Becke–Johnson damping and without its three-body term. D4 has one, but its pair terms differ too, since they depend on charges and have other fitted numbers. In the binding between layers, chains or molecules, that difference outweighed the triples in about half of 38 crystals that we compared. For some elements the pairs' strength can change abruptly with the number of neighbours, which put steps of up to 75 meV per atom in the energies of their measured crystals as we scaled the cells. Such steps turned up with Cr, Mn, Fe, Co, Ni, Ge, Mo, Tc, Ru, Pd, In, Sn, W, Re, Tl and Pb, though seldom with some of them."}, "values": {"volume_Å3_per_atom": 13.77, "density_g_per_cm3": 4.31, "formation_energy_eV_per_atom": -1.329, "band_gap_eV": 4.04, "least_direct_gap_eV": 4.18, "magnetic_order": "none"}, "structure": {"cell": {"a": 11.96, "b": 6.687, "c": 14.462, "beta": 90.5}, "sites": [["Na", "8f", 0.1261, 0.1357, 0.4643], ["Zn", "4e", 0, 0.2266, 0.25], ["Zn", "8f", 0.0051, 0.3142, 0.8672], ["Se", "8f", 0.1421, 0.3288, 0.068], ["Se", "8f", 0.1851, 0.1044, 0.7318], ["O", "8f", 0.0285, 0.3956, 0.1393], ["O", "8f", 0.0701, 0.2084, 0.9828], ["O", "8f", 0.1016, 0.0856, 0.6358], ["O", "8f", 0.1263, 0.3131, 0.7781], ["O", "8f", 0.1307, 0.0848, 0.2979], ["O", "8f", 0.1744, 0.4495, 0.5247]], "relaxed_in": "r²SCAN+D3", "starting_structure": "a measured one from the Crystallography Open Database", "before_relaxation": {"space_group": "C2/c", "cell": {"a": 12.141, "b": 6.731, "c": 14.552, "beta": 90.17}, "sites": [["Na", "8f", 0.1274, 0.1345, 0.463], ["Zn", "4e", 0, 0.2201, 0.25], ["Zn", "8f", 0.005, 0.3173, 0.8678], ["Se", "8f", 0.1392, 0.3296, 0.0681], ["Se", "8f", 0.1821, 0.1061, 0.7315], ["O", "8f", 0.0286, 0.393, 0.1397], ["O", "8f", 0.0703, 0.2133, 0.9828], ["O", "8f", 0.1, 0.0855, 0.6373], ["O", "8f", 0.1248, 0.3113, 0.7776], ["O", "8f", 0.1312, 0.0825, 0.2971], ["O", "8f", 0.1694, 0.4487, 0.5275]]}}, "measured": ["Measured at 293 K: a = 12.141 Å, b = 6.731 Å, c = 14.552 Å and β = 90.17° (Lü et al., Journal of Solid State Chemistry, 2016; COD 1560651). The relaxed volume is 2.7% smaller. In the measured cell, the relaxed fractional coordinates put every atom within 0.08 Å of its measured place."], "notes_on_the_results": {"notes": ["Relaxed Na₂Zn₃(SeO₃)₄: space group C2/c, 42 atoms in the primitive cell, 13.77 Å³ per atom, 4.31 g/cm³", "Neighbours: Na has 7 O (6 at 2.34 to 2.52 and 1 at 2.94 Å) [1 more O at 3.41 Å]. Zn1 has 4 O (2 at 1.95 and 2 at 1.99 Å) [ZnO₄ tetrahedron, angles 98 to 122°]. Zn2 has 5 O (4 at 1.95 to 1.99 and 1 at 2.61 Å) [1 more O at 2.82 Å]. Se1 and Se2 have 3 O at 1.66 to 1.77 Å [SeO₃ trigonal pyramid]. O1 has 1 Se at 1.77 Å, 2 Zn at 1.98 and 1.99 Å and 1 Na at 2.94 Å. O2 has 1 Se at 1.70 Å, 1 Zn at 1.97 Å (Se–O–Zn 130°) and 2 Na at 2.41 and 2.52 Å. O3 and O5 have 1 Se at 1.71 to 1.72 Å, 1 Zn at 1.95 to 1.99 Å (Se–O–Zn 109 to 118°) and 1 Na at 2.43 to 2.52 Å. O4 has 1 Se at 1.70 Å and 2 Zn at 1.95 and 2.61 Å. O6 has 1 Se at 1.66 Å and 2 Na at 2.34 and 2.46 Å. The shortest Na–Zn distance is 3.15 Å, Zn–Zn 3.39 Å and Na–Na 3.48 Å.", "Formation energy: −1.329 eV per atom, from bcc Na (space group Im-3m), hcp Zn (space group P6_3/mmc), trigonal Se (space group P3_121) and O₂ molecules.", "Magnetism: no moments survive from a start with parallel spins.", "Band gap (r²SCAN+D3): 4.04 eV, indirect, from the zone-boundary point k = (1, 0, 0) to a point near k = (0, 0.24, 0). The least direct gap is 4.18 eV, at a point near k = (0.38, 0, −0.29). Here k is in the reciprocal axes of the conventional cell."]}, "run_times": {"this_calculation": ["The learned potential PET-MAD, first guess at the structure, which DFT may not use (42 atoms): 13 s on 4 vCPUs (Intel Xeon).", "r²SCAN+D3 single point, 2 runs (42 atoms): 28 s (16 k-points, spin-polarised) and 60 s (72 k-points) on 16 vCPUs (Intel Xeon).", "r²SCAN+D3 relaxation (42 atoms, 16 k-points, 8 steps): 30 s on 16 vCPUs (Intel Xeon).", "r²SCAN+D3 single point with band energies, 3 runs (42 atoms, 16 k-points): from 17 s (bands at 26 k-points) to 41 s (bands at 43 k-points) on 16 vCPUs, summing to 81 s.", "s-dftd3, D3 dispersion energies at several volumes (42 atoms): 1 s on 4 vCPUs (AMD EPYC).", "Together these used 54 vCPU-minutes."]}}